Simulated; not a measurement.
{"series": "The ions of HfFₙ(NH2), in the gas", "what_changes": "the number of F ligands, n", "about": "These values are gathered from the members' own records, and the series may have further members that aren't given here. A pair of members is compared in the methods that have both. The methods disagree on it if two put it in opposite orders, each by more than any stated margin, and it's otherwise too close to tell if one is within that margin. Signs are counted likewise. A percentage is null where the mean size is within the margin. Agreement between methods doesn't show that they're right.", "quantities": [{"quantity": "the vertical ionisation energy, in eV", "methods_and_checks": ["Single points in PySCF, in a triple-zeta basis with diffuse functions (quadruple zeta for CCSD(T)), on ωB97X-D3(BJ) structures, with a shared spin–orbit shift and, unless the value is vertical, zero-point energy. A member may never have been made. The check that follows covers only the members that are marked as within it. On 24 measured vertical ionisation energies of transition metals' compounds (d⁰ and d¹⁰ halides and oxides, metallocenes and two carbonyls), ωB97M-V is off by a mean of 0.22 eV (2.3%), which passes the limit of 5% that was set beforehand, as do its trends."], "members": [{"member": "Hf(NH2)", "note": "In ωB97M-V, Hf(NH2)⁺ at the neutral's structure is a mixture of spins (⟨S²⟩ is 0.25, against 0.00 for a pure singlet), and no energy is corrected for that.", "ωB97M-V": 6.36, "PBE0-D3(BJ)": 6.36, "r²SCAN-D4": 6.3, "B2GP-PLYP-D3(BJ)": 6.36, "CCSD(T)": 6.4}, {"member": "HfF(NH2)", "ωB97M-V": 7.28, "PBE0-D3(BJ)": 7.06, "r²SCAN-D4": 7.06, "B2GP-PLYP-D3(BJ)": 7.15, "CCSD(T)": 7.34}, {"member": "HfF2(NH2)", "ωB97M-V": 7.39, "PBE0-D3(BJ)": 7.48, "r²SCAN-D4": 7.52, "B2GP-PLYP-D3(BJ)": 7.41, "CCSD(T)": 7.38}, {"member": "HfF3(NH2)", "ωB97M-V": 10.62, "PBE0-D3(BJ)": 10.49, "r²SCAN-D4": 10.37, "B2GP-PLYP-D3(BJ)": 10.58, "CCSD(T)": 10.65}], "agreement": {"margin": 0.05, "all methods": {"on_each_member's_sign": {"agree": 4, "disagree": 0}, "on_each_pair's_order": {"agree": 5, "disagree": 0, "too_close_to_tell": 1}}, "PBE0-D3(BJ) against ωB97M-V": {"on_each_member's_sign": {"agree": 4, "disagree": 0}, "on_each_pair's_order": {"agree": 6, "disagree": 0}, "mean_difference": -0.065, "mean_absolute_difference_as_percent_of_the_mean_size": 1.4, "mean_absolute_difference_in_changes_between_members_as_percent_of_their_mean_size": 8.2}, "r²SCAN-D4 against ωB97M-V": {"on_each_member's_sign": {"agree": 4, "disagree": 0}, "on_each_pair's_order": {"agree": 6, "disagree": 0}, "mean_difference": -0.1, "mean_absolute_difference_as_percent_of_the_mean_size": 2.1, "mean_absolute_difference_in_changes_between_members_as_percent_of_their_mean_size": 10.1}, "B2GP-PLYP-D3(BJ) against ωB97M-V": {"on_each_member's_sign": {"agree": 4, "disagree": 0}, "on_each_pair's_order": {"agree": 6, "disagree": 0}, "mean_difference": -0.0375, "mean_absolute_difference_as_percent_of_the_mean_size": 0.6, "mean_absolute_difference_in_changes_between_members_as_percent_of_their_mean_size": 3.8}, "CCSD(T) against ωB97M-V": {"on_each_member's_sign": {"agree": 4, "disagree": 0}, "on_each_pair's_order": {"agree": 5, "disagree": 0, "too_close_to_tell": 1}, "mean_difference": 0.03, "mean_absolute_difference_as_percent_of_the_mean_size": 0.4, "mean_absolute_difference_in_changes_between_members_as_percent_of_their_mean_size": 1.7}}}, {"quantity": "the adiabatic ionisation energy, in eV", "methods_and_checks": ["Single points in PySCF, in a triple-zeta basis with diffuse functions (quadruple zeta for CCSD(T)), on ωB97X-D3(BJ) structures, with a shared spin–orbit shift and, unless the value is vertical, zero-point energy. A member may never have been made. Each ion has the lowest form that any start reached. Other isomers weren't searched for, and may lie lower. The check that follows covers only the members that are marked as within it. On 23 measured adiabatic ionisation energies of transition metals' compounds (small oxides, carbonyls, Cp compounds and three monofluorides), ωB97M-V is off by a mean of 0.22 eV (2.9%), which passes the limit of 5% that was set beforehand, as do its trends."], "members": [{"member": "Hf(NH2)", "note": "In ωB97M-V, Hf(NH2)⁺ is a mixture of spins (⟨S²⟩ is 0.18, against 0.00 for a pure singlet), and no energy is corrected for that.", "ωB97M-V": 6.25, "PBE0-D3(BJ)": 6.25, "r²SCAN-D4": 6.21, "B2GP-PLYP-D3(BJ)": 6.27, "CCSD(T)": 6.32}, {"member": "HfF(NH2)", "ωB97M-V": 7.0, "PBE0-D3(BJ)": 6.73, "r²SCAN-D4": 6.68, "B2GP-PLYP-D3(BJ)": 6.89, "CCSD(T)": 7.1}, {"member": "HfF2(NH2)", "ωB97M-V": 7.14, "PBE0-D3(BJ)": 7.19, "r²SCAN-D4": 7.21, "B2GP-PLYP-D3(BJ)": 7.18, "CCSD(T)": 7.19}, {"member": "HfF3(NH2)", "ωB97M-V": 9.97, "PBE0-D3(BJ)": 9.87, "r²SCAN-D4": 9.81, "B2GP-PLYP-D3(BJ)": 9.94, "CCSD(T)": 9.97}], "agreement": {"margin": 0.05, "all methods": {"on_each_member's_sign": {"agree": 4, "disagree": 0}, "on_each_pair's_order": {"agree": 6, "disagree": 0}}, "PBE0-D3(BJ) against ωB97M-V": {"on_each_member's_sign": {"agree": 4, "disagree": 0}, "on_each_pair's_order": {"agree": 6, "disagree": 0}, "mean_difference": -0.08, "mean_absolute_difference_as_percent_of_the_mean_size": 1.4, "mean_absolute_difference_in_changes_between_members_as_percent_of_their_mean_size": 9.4}, "r²SCAN-D4 against ωB97M-V": {"on_each_member's_sign": {"agree": 4, "disagree": 0}, "on_each_pair's_order": {"agree": 6, "disagree": 0}, "mean_difference": -0.113, "mean_absolute_difference_as_percent_of_the_mean_size": 1.9, "mean_absolute_difference_in_changes_between_members_as_percent_of_their_mean_size": 11.4}, "B2GP-PLYP-D3(BJ) against ωB97M-V": {"on_each_member's_sign": {"agree": 4, "disagree": 0}, "on_each_pair's_order": {"agree": 6, "disagree": 0}, "mean_difference": -0.02, "mean_absolute_difference_as_percent_of_the_mean_size": 0.7, "mean_absolute_difference_in_changes_between_members_as_percent_of_their_mean_size": 4.4}, "CCSD(T) against ωB97M-V": {"on_each_member's_sign": {"agree": 4, "disagree": 0}, "on_each_pair's_order": {"agree": 6, "disagree": 0}, "mean_difference": 0.055, "mean_absolute_difference_as_percent_of_the_mean_size": 0.7, "mean_absolute_difference_in_changes_between_members_as_percent_of_their_mean_size": 2.8}}}, {"quantity": "the adiabatic electron affinity, in eV"}, {"quantity": "the peak of the total cross section for ionisation by electrons, in Å²", "methods_and_checks": ["The binary-encounter-Bethe (BEB) model, on PySCF's Hartree–Fock orbitals with its threshold moved to DFT's ionisation energy, or on G₀W₀'s levels from ωB97X-D3(BJ). Both have core potentials beyond Ne. On 1 measured peak cross section of a transition metal's compound, BEB on Hartree–Fock's levels is off by 0.30 Å² (2.0%), but that is too few to judge."], "members": [{"member": "Hf(NH2)", "BEB on Hartree–Fock's levels": 9.58, "BEB on G₀W₀'s levels": 10.2}, {"member": "HfF(NH2)", "BEB on Hartree–Fock's levels": 8.26, "BEB on G₀W₀'s levels": 9.43}, {"member": "HfF2(NH2)", "BEB on Hartree–Fock's levels": 8.24, "BEB on G₀W₀'s levels": 9.61}, {"member": "HfF3(NH2)", "BEB on Hartree–Fock's levels": 8.4, "BEB on G₀W₀'s levels": 9.92}], "agreement": {"BEB on G₀W₀'s levels against BEB on Hartree–Fock's levels": {"on_each_member's_sign": {"agree": 4, "disagree": 0}, "on_each_pair's_order": {"agree": 5, "disagree": 1}, "mean_difference": 1.17, "mean_absolute_difference_as_percent_of_the_mean_size": 13.6, "mean_absolute_difference_in_changes_between_members_as_percent_of_their_mean_size": 69.7}}}, {"quantity": "the mean static electronic polarisability, in Å³", "methods_and_checks": ["ωB97M-V without its VV10 term, in PySCF, with all electrons in x2c-TZVPPall and diffuse functions. The polarisability is the electronic part alone, from the dipole in small static fields. The check that follows covers only the members that are marked as within it. On 16 measured polarisabilities (of hydrides, halides, three metallocenes and OsO4), ωB97M-V is off by a mean of 0.31 Å³ (3.6%), which passes the limit of 6% that was set beforehand, as do its trends."], "members": [{"member": "Hf(NH2)", "ωB97M-V": 15.1}, {"member": "HfF(NH2)", "ωB97M-V": 12.3}, {"member": "HfF2(NH2)", "ωB97M-V": 8.63}, {"member": "HfF3(NH2)", "ωB97M-V": 6.69}]}]}